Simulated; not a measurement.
{"formula": "RbGd2CuS4", "space_group": "Cmcm", "property": "magnetic ground state among collinear orders", "method": {"name": "r²SCAN", "program": "dft", "known_error": "On compounds whose moments are Gd's in our tests, it told rightly whether a magnet has a net moment or is an antiferromagnet in 74 of 88, and gave a net moment to 14 of the 68 antiferromagnets. Its competing phases and elements may have used one too. Put on one zero, their energies agreed within 0.13 meV per atom in nine of ten, but about one magnetic run in fifty ended in another state."}, "notes": ["The moments are spins alone, and a site's is that within a sphere whose radius is about 0.4 of its atom's shortest bond.", "The gap in r²SCAN is typically 20 to 30% too narrow, by our tests."], "caution": "Some of these results are doubtful; see the notes after them.", "structure": {"cell": {"a": 4.009, "b": 13.836, "c": 13.821}, "sites": [["Rb", "4c", 0, 0.1062, 0.25], ["Gd", "8f", 0, 0.3656, 0.0613], ["Cu", "4c", 0, 0.8339, 0.25], ["S", "4a", 0, 0, 0], ["S", "4c", 0, 0.423, 0.25], ["S", "8f", 0, 0.2601, 0.6103]], "relaxed_in": "r²SCAN", "starting_structure": "a measured one from the Crystallography Open Database"}, "values": {"magnetic_order": "antiferromagnetic", "kind_of_order_is_decided_in_this_method": true, "net_moment_μB_per_formula_unit": 0.0, "site_moments_μB": {"Gd": [6.95, -6.95]}, "list_of_orders": [{"order": "the ground state's order (spins opposed in none of the Gd–Gd pairs at 4.01 Å, all at 4.09 Å, all at 4.14 Å, all at 5.21 Å and all at 5.72 Å)", "energy_meV_per_magnetic_atom": -4.2}, {"order": "spins opposed in none of the Gd–Gd pairs at 4.01 Å, all at 4.09 Å, all at 4.14 Å, none at 5.21 Å and all at 5.72 Å", "energy_meV_per_magnetic_atom": -3.9}, {"order": "spins opposed in all of the Gd–Gd pairs at 4.01 Å, none at 4.09 Å, half at 4.14 Å, all at 5.21 Å and all at 5.72 Å", "energy_meV_per_magnetic_atom": -3.3}, {"order": "spins opposed in all of the Gd–Gd pairs at 4.01 Å, none at 4.09 Å, half at 4.14 Å, none at 5.21 Å and all at 5.72 Å", "energy_meV_per_magnetic_atom": -2.9}, {"order": "parallel spins", "energy_meV_per_magnetic_atom": 0}]}, "ground_state": {"method": "r²SCAN", "program": "dft", "energy_above_hull_meV_per_atom": 0}, "notes_on_the_results": {"notes": ["By their coarse meshes of k-points, the list's energies can be several meV off.", "Spins are parallel out to 4.01 Å, and opposed in all of the Gd–Gd pairs at 4.09 Å and in all at 4.14 Å. The spins form alternating (001) layers, 1.7 to 5.2 Å apart. The pairs that S bridges at over 140° are Gd–S–Gd at 5.21 Å (146°) and 5.72 Å (180°), all opposed.", "This is the lowest state found from 13 collinear starts. The list's distances and energies, per Gd, are from rougher runs with fewer k-points, on the structure relaxed from parallel spins. With the full k-points, and relaxed only where that promised a gain, this state lies 4.1 meV per Gd below parallel spins. Relaxing this order promised next to no gain, so its structure is the one to which the parallel start relaxed. The list leaves out further states, from −2.9 up."]}}